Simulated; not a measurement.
{"formula": "Zn3(BO3)2", "space_group": "P-1", "property": "electric field gradients and quadrupole couplings", "method": {"name": "r²SCAN", "program": "dft", "known_error": "In our tests on 74 crystals, 83 quadrupole couplings of various elements lay typically 10% from the measured ones, and within 25% four times in five, though small ones can be far off."}, "notes": ["The gradients are for atoms at rest. Vzz is the tensor's principal value of largest size. A coupling is the size of eQVzz/h, for the isotope's tabulated quadrupole moment Q (Stone, IAEA, INDC(NDS)-0833, 2021). A site's number counts its element's sites in the structure's order.", "The remaining notes are on the crystal's structure and ground state.", "The gap in r²SCAN is typically 20 to 30% too narrow, by our tests."], "caution": "Some of these results are doubtful; see the notes after them.", "structure": {"cell": {"a": 6.292, "b": 8.234, "c": 10.016, "alpha": 90.16, "beta": 90.25, "gamma": 73.27}, "sites": [["Zn", "2i", 0.0151, 0.2885, 0.4186], ["Zn", "2i", 0.1083, 0.0665, 0.1566], ["Zn", "2i", 0.2227, 0.1054, 0.6767], ["Zn", "2i", 0.2498, 0.4006, 0.076], ["Zn", "2i", 0.4389, 0.7171, 0.1782], ["Zn", "2i", 0.4806, 0.7221, 0.6605], ["B", "2i", 0.1572, 0.577, 0.326], ["B", "2i", 0.1829, 0.5867, 0.8247], ["B", "2i", 0.3391, 0.9006, 0.9164], ["B", "2i", 0.3354, 0.9324, 0.4131], ["O", "2i", 0.0031, 0.3081, 0.1156], ["O", "2i", 0.0257, 0.7162, 0.3915], ["O", "2i", 0.1691, 0.0088, 0.8442], ["O", "2i", 0.1813, 0.0631, 0.3497], ["O", "2i", 0.2199, 0.5932, 0.1966], ["O", "2i", 0.2288, 0.4225, 0.3894], ["O", "2i", 0.2401, 0.6161, 0.6965], ["O", "2i", 0.3053, 0.4478, 0.8945], ["O", "2i", 0.3296, 0.9042, 0.0535], ["O", "2i", 0.3273, 0.9138, 0.5495], ["O", "2i", 0.4903, 0.2136, 0.1488], ["O", "2i", 0.498, 0.1787, 0.6597]], "relaxed_in": "r²SCAN", "starting_structure": "a calculated one from the Materials Project"}, "values": {"sites": {"Zn1": {"Vzz_1e21_V_per_m2": -3.14, "asymmetry": 0.52, "isotope": "67Zn", "quadrupole_coupling_size_MHz": 9.27, "highest_NQR_line_MHz": 2.65}, "Zn2": {"Vzz_1e21_V_per_m2": -4.08, "asymmetry": 0.22, "isotope": "67Zn", "quadrupole_coupling_size_MHz": 12.0, "highest_NQR_line_MHz": 3.58}, "Zn3": {"Vzz_1e21_V_per_m2": 4.25, "asymmetry": 0.32, "isotope": "67Zn", "quadrupole_coupling_size_MHz": 12.5, "highest_NQR_line_MHz": 3.69}, "Zn4": {"Vzz_1e21_V_per_m2": -2.78, "asymmetry": 0.61, "isotope": "67Zn", "quadrupole_coupling_size_MHz": 8.2, "highest_NQR_line_MHz": 2.31}, "Zn5": {"Vzz_1e21_V_per_m2": -2.11, "asymmetry": 0.18, "isotope": "67Zn", "quadrupole_coupling_size_MHz": 6.22, "highest_NQR_line_MHz": 1.85}, "Zn6": {"Vzz_1e21_V_per_m2": 4.49, "asymmetry": 0.62, "isotope": "67Zn", "quadrupole_coupling_size_MHz": 13.2, "highest_NQR_line_MHz": 3.73}, "B1": {"Vzz_1e21_V_per_m2": 2.75, "asymmetry": 0.01, "Vzz_axis": "at 89° to its shortest bond (to O)", "isotope": "11B", "quadrupole_coupling_size_MHz": 2.7, "highest_NQR_line_MHz": 1.35}, "B2": {"Vzz_1e21_V_per_m2": 2.7, "asymmetry": 0.04, "Vzz_axis": "at 89° to its shortest bond (to O)", "isotope": "11B", "quadrupole_coupling_size_MHz": 2.65, "highest_NQR_line_MHz": 1.32}, "B3": {"Vzz_1e21_V_per_m2": 2.64, "asymmetry": 0.02, "Vzz_axis": "at 89° to its shortest bond (to O)", "isotope": "11B", "quadrupole_coupling_size_MHz": 2.59, "highest_NQR_line_MHz": 1.29}, "B4": {"Vzz_1e21_V_per_m2": 2.71, "asymmetry": 0.01, "Vzz_axis": "at 89° to its shortest bond (to O)", "isotope": "11B", "quadrupole_coupling_size_MHz": 2.66, "highest_NQR_line_MHz": 1.33}, "O1": {"Vzz_1e21_V_per_m2": -8.02, "asymmetry": 0.38, "isotope": "17O", "quadrupole_coupling_size_MHz": 4.97, "highest_NQR_line_MHz": 1.45}, "O2": {"Vzz_1e21_V_per_m2": -6.16, "asymmetry": 1.0, "isotope": "17O", "quadrupole_coupling_size_MHz": 3.82, "highest_NQR_line_MHz": 1.01}, "O3": {"Vzz_1e21_V_per_m2": -8.6, "asymmetry": 0.28, "isotope": "17O", "quadrupole_coupling_size_MHz": 5.32, "highest_NQR_line_MHz": 1.57}, "O4": {"Vzz_1e21_V_per_m2": -6.56, "asymmetry": 0.83, "isotope": "17O", "quadrupole_coupling_size_MHz": 4.06, "highest_NQR_line_MHz": 1.11}, "O5": {"Vzz_1e21_V_per_m2": -8.49, "asymmetry": 0.19, "isotope": "17O", "quadrupole_coupling_size_MHz": 5.26, "highest_NQR_line_MHz": 1.57}, "O6": {"Vzz_1e21_V_per_m2": -8.22, "asymmetry": 0.34, "isotope": "17O", "quadrupole_coupling_size_MHz": 5.09, "highest_NQR_line_MHz": 1.49}, "O7": {"Vzz_1e21_V_per_m2": -8.01, "asymmetry": 0.45, "isotope": "17O", "quadrupole_coupling_size_MHz": 4.96, "highest_NQR_line_MHz": 1.43}, "O8": {"Vzz_1e21_V_per_m2": 5.79, "asymmetry": 0.52, "isotope": "17O", "quadrupole_coupling_size_MHz": 3.58, "highest_NQR_line_MHz": 1.02}, "O9": {"Vzz_1e21_V_per_m2": 6.39, "asymmetry": 0.76, "isotope": "17O", "quadrupole_coupling_size_MHz": 3.96, "highest_NQR_line_MHz": 1.09}, "O10": {"Vzz_1e21_V_per_m2": 6.3, "asymmetry": 0.89, "isotope": "17O", "quadrupole_coupling_size_MHz": 3.9, "highest_NQR_line_MHz": 1.05}, "O11": {"Vzz_1e21_V_per_m2": 5.79, "asymmetry": 0.34, "isotope": "17O", "quadrupole_coupling_size_MHz": 3.58, "highest_NQR_line_MHz": 1.05}, "O12": {"Vzz_1e21_V_per_m2": -9.27, "asymmetry": 0.32, "isotope": "17O", "quadrupole_coupling_size_MHz": 5.74, "highest_NQR_line_MHz": 1.69}}}, "ground_state": {"method": "r²SCAN", "program": "dft", "energy_above_hull_meV_per_atom": 25, "magnetic_order": "none"}, "notes_on_the_results": {"notes": ["By Löwdin's projections, B1's p orbital along the axis of Vzz holds 0.55 electrons, and the two across it 0.63 each on average; B2's p orbital along the axis of Vzz holds 0.55 electrons, and the two across it 0.63 each on average; B4's p orbital along the axis of Vzz holds 0.54 electrons, and the two across it 0.63 each on average. These counts move charge from anions to cations, so they compare only between sites with like neighbours, and to about 0.03 electron. In our tests an imbalance of under 0.2 electron followed the gradient poorly.", "Where the asymmetry is near 1, Vzz's sign and axis say little."]}, "run_times": {"this_property": ["r²SCAN single point with electric field gradients (44 atoms, 80 k-points): 28 s on 16 vCPUs (AMD EPYC).", "r²SCAN single point (44 atoms, 80 k-points): 37 s on 16 vCPUs (AMD EPYC).", "Together these used 17 vCPU-minutes."]}}